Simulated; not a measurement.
{"formula": "RuIrF6", "space_group": "R-3", "property": "effective masses", "method": {"name": "r²SCAN without spin–orbit coupling or phonons, as the bare bands' conductivity masses, averaged over each edge's carriers at 300 K", "program": "The DFT code and BoltzTraP2 26.3.1", "known_error": "We have no test on magnets or on bands as narrow as its electrons' and holes', whose masses depend strongly on the functional, and whose real carriers often hop as small polarons."}, "notes": ["A carrier's mass is the harmonic mean over directions.", "The distance to the next band is the least at one k-point, among the states within 0.1 eV of the edge.", "A density-of-states mass is that of one band with both spins which would hold as many carriers.", "Spin–orbit coupling on its heavy atoms can change the masses markedly.", "The moments are held in their order, which a real crystal may have lost at 300 K. Another order, even of nearly the same energy, can halve or double a heavy mass.", "Coordinates of k are in the reciprocal axes of the conventional cell.", "The remaining notes are on the crystal's structure and ground state.", "The magnetic orders were compared without spin–orbit coupling, which is strong on Ru, and can change which is lowest.", "r²SCAN can choose the wrong magnetic order, or give one to a crystal that really has none."], "caution": "Some of these results are doubtful; see the notes after them.", "structure": {"cell": {"a": 4.968, "c": 13.674}, "sites": [["Ru", "3a", 0, 0, 0], ["Ir", "3b", 0, 0, 0.5], ["F", "18f", 0.0036, 0.3388, 0.7511]], "relaxed_in": "r²SCAN", "starting_structure": "a calculated one from the Alexandria database"}, "values": {"electron_mass_mₑ": 7.8, "electron_masses_by_direction_mₑ": {"in the ab plane": 7.4, "along c": 8.7}, "electron_density_of_states_mass_mₑ": 7.5, "effective_density_of_conduction_states_at_300_K_per_cm3": 5.2e+20, "conduction_bottom_at": "zone-boundary point k = (0.5, 0, 0.5)", "distance_to_the_next_conduction_band_of_its_spin_eV": 1.1, "distance_to_the_conduction_bottom_of_the_other_spin_eV": 0.94, "hole_mass_mₑ": 6.1, "hole_masses_by_direction_mₑ": {"in the ab plane": 7.5, "along c": 4.5}, "hole_density_of_states_mass_mₑ": 16, "effective_density_of_valence_states_at_300_K_per_cm3": 1.6e+21, "valence_top_at": "near k = (0.39, −0.27, 1.12)", "distance_to_the_next_valence_band_of_its_spin_eV": 0.0, "distance_to_the_valence_top_of_the_other_spin_eV": 0.25}, "ground_state": {"method": "r²SCAN", "program": "dft", "energy_above_hull_meV_per_atom": 20, "magnetic_order": "ferromagnetic", "kind_of_order_is_decided_in_this_method": false}, "notes_on_the_results": {"notes": ["HSE06 puts the valence top at zone-boundary point k = (0, 0.5, 1), so the holes' masses may differ from these.", "The gap of these bands, 0.68 eV, is well under HSE06's, 2.46, so their edges may be other states than the real ones, or have other shapes.", "The remaining notes are on the crystal's structure and ground state.", "The magnetic order is undecided, since the lowest states are too close to rank with confidence.", "Without a U, the gap in r²SCAN of a compound with moments on an open d shell can be several times too narrow."]}, "run_times": {"this_property": ["r²SCAN single point with band energies, 5 runs (8 atoms, 432 k-points, spin-polarised): from 7 s (bands at 220 k-points) to 13 s (bands at 320 k-points) on 16 vCPUs (AMD EPYC), summing to 51 s.", "r²SCAN single point with band energies (8 atoms, 432 k-points, bands at 1 k-point, spin-polarised): 15 s on 4 vCPUs (AMD EPYC).", "BoltzTraP2, band interpolation and Boltzmann transport (8 atoms, 5 bands, 606 irreducible k-points): 15 s on 4 vCPUs (AMD EPYC).", "Together these used 16 vCPU-minutes."]}}